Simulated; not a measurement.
{"formula": "LaAuO", "space_group": "P4/nmm", "property": "point defect", "of": {"defect": "O vacancy"}, "method": {"name": "r²SCAN supercell at one k-point, searched from several starting structures in PBEsol, relaxed in VASP, given its energies by single points in our DFT code, corrected for its size, and set against HSE06's band edges", "program": "VASP 6.6.1 for the supercells' structures, with our DFT code for their energies, our DFT code for the band edges and the permittivity, and pydefect 0.10.1 for the correction", "known_error": "Seven anion vacancies' levels were 0.6 eV from measured ones on average; formation energies were 0.5 eV off for Schottky and Frenkel pairs, nearly all in halides, and a like calculation of neutral oxygen vacancies was 0.8 eV off. All those tests but the oxygen vacancies' had VASP's energies for the supercells, and not our DFT code's. The cells weren't relaxed again in our DFT code, which would usually change the energies only slightly."}, "notes": ["Charges from +2 to −2 were calculated, in a supercell of 48 atoms whose images lie 11.1 Å apart. There, at one mean-value k-point, away from Γ, VASP relaxed eight defect structures with PBEsol, and then, with r²SCAN, the best at each charge that the defect held. A relaxation stops, often at its first step in the second functional, once it is predicted to gain under 4 meV more in the first or 8 meV in the second, and that gain is counted. One that runs out of steps may have up to 50 meV left. The size correction (after Kumagai and Oba) uses a static permittivity of 19 to 27 by axis.", "O₂ is taken as no richer than at 1000 K and 1 bar, and all else is at 0 K."], "caution": "Some of these results are doubtful; see the notes after them.", "values": {"host_band_gap_eV": 0.38, "stable_charges": [2, 1, 0], "transition_levels": [{"charges": "+2/+1", "above_valence_band_eV": 0.34, "below_conduction_band_eV": 0.04, "kind": "shallow donor"}, {"charges": "+1/0", "above_valence_band_eV": 0.37, "below_conduction_band_eV": 0.01, "kind": "shallow donor"}], "formation_energy_with_fermi_level_at_valence_band_top_eV": {"+2": -0.84, "+1": -0.5, "0": -0.13}, "formation_energy_with_fermi_level_in_mid_gap_eV": -0.46, "growth_for_these_energies": {"favours_the_defect": "most", "chemical_potentials_from_elements_at_0_K_eV": {"O": -5.14}, "in_equilibrium_with": ["solid La₂O₃ from the Materials Project", "solid LaAu₂ from the Materials Project"]}, "opposite_growth": {"chemical_potentials_from_elements_at_0_K_eV": {"O": -4.24}, "in_equilibrium_with": ["solid La₂O₃ from the Materials Project", "solid La₁₄Au₅₁ from the Materials Project"], "adds_to_formation_energy_eV": 0.9}}, "structure": {"origin_choice": 2, "cell": {"a": 4.05, "c": 7.562}, "sites": [["La", "2c", 0.25, 0.25, 0.1633], ["Au", "2c", 0.25, 0.25, 0.587], ["O", "2a", 0.75, 0.25, 0]], "relaxed_in": "r²SCAN", "starting_structure": "a calculated one, made by putting other elements into a structure from the Materials Project or the Crystallography Open Database and relaxing it with the learned potential PET-OMat"}, "ground_state": {"method": "r²SCAN", "program": "our DFT code", "energy_above_hull_meV_per_atom": 0, "magnetic_order": "none"}, "notes_on_the_results": {"notes": ["The perfect crystal gains by a distortion that a defect or a carrier set off in another calculation, so it is probably unstable at 0 K, and these numbers are for the undistorted form.", "Its formation energy is below zero at every Fermi level, so either the crystal takes up this defect in bulk, or a competing phase that would limit it isn't listed.", "Aligned by the mean electrostatic potential, HSE06's valence-band top lies 0.01 eV below r²SCAN's, and its conduction-band bottom 0.12 eV below r²SCAN's, whose gap is 0.49 eV with the supercell's settings. These values leave out spin–orbit coupling, which narrows the ground state's gap by 0.04 eV. Unless it is said below, a deep level stays put while those edges move, so its depth changes by that edge's shift.", "The formation energies and levels are from single points in our DFT code with r²SCAN, at the same k-point, on the structures that VASP relaxed: the perfect cell's and the defect's at a charge of +2. The elements' energies are our DFT code's too, as the chemical potentials are. The structures, the spins, the orbitals that decide which states count and the band masses are VASP's. So are r²SCAN's own gap and band edges above.", "The level (+2/+1) is shallow: no deeper state of its electron was found by a search that began in PBEsol, and a hydrogen-like model with a calculated band mass of 0.38 free-electron masses binds it by roughly 0.036 eV. The level (+1/0) is shallow: no deeper state of its electron was found by a search that began in PBEsol, and a hydrogen-like model with a calculated band mass of 0.38 free-electron masses binds it by under 0.01 eV.", "At a charge of +2, its 4 nearest La (at first 2.37 Å away) move about 0.25 Å outwards, and its 4 nearest O (at first 2.86 Å away) move about 0.2 Å inwards.", "Much of the conduction-band bottom lies on La, whose 4f levels r²SCAN misplaces, so the defect's levels are less sure than usual. No search was made for a distortion that traps its electron on the host's atoms, and one so light is taken to stay free.", "The remaining notes are on the crystal's structure and ground state.", "In r²SCAN, a gap as narrow as this crystal's is often half the real one, or less."]}, "run_times": {"this_property": ["Our DFT code, r²SCAN single point (6 atoms, 64 k-points): 5 s on 4 vCPUs (Intel Xeon 6975P-C).", "Our DFT code, HSE06 single point with band energies (6 atoms, 128 k-points, bands at 3 k-points): 47 s on 16 vCPUs (AMD EPYC).", "Our DFT code, r²SCAN single point with band energies (6 atoms, 144 k-points, bands at 4 k-points): 7 s on 4 vCPUs (AMD EPYC).", "Our DFT code, r²SCAN DFPT Γ-point phonons, permittivity and Born charges with their ground state (6 atoms, 192 k-points, 1,183-point k-mesh for the density and further k-points of its own for the field's response): 78 s on 4 vCPUs (Intel Xeon 6975P-C).", "pydefect, finite-size charge corrections, 7 runs: 2 to 3 s each on 4 vCPUs (AMD EPYC), summing to 18 s.", "Our DFT code, r²SCAN single point, 2 runs (1 k-point): 91 s (47 atoms, charged cell) and 1.7 min (48 atoms) on 4 vCPUs (Intel Xeon).", "Its runs, timed or not, include those on the perfect crystal, and any on an element, but not those behind its hull of competing phases."]}}